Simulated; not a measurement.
{"formula": "SrMgTiPt2", "space_group": "I-4m2", "property": "orbital make-up of the electronic states", "method": {"name": "r²SCAN, with Löwdin's projections of the states", "program": "our DFT code", "known_error": "In our tests on 61 crystals, our DFT code and VASP agreed within 0.05 eV on a centre and 1 point on a share nine times in ten, but another choice of orbitals often changes a share by 10 to 60% of itself, and typically moves a centre by 0.1 eV, or by 0.3 for an early metal's d and 0.7 for a metal's p."}, "notes": ["Our DFT code projects the states on free atoms' orbitals, made orthogonal by Löwdin's method, and our own script averages over energy, so counts and shares are approximate.", "A shell's centre is the mean energy of the middle 80% of its filled states, over all its element's atoms, and its marks are the means around their 10% and 90% points. Its count includes its share of the bonds, so a formally empty shell has one too.", "Energies are from the Fermi level, and states are counted down to −12 eV, or −17 for Ti 3d. A shell may have gaps between its marks, so its centre is a mean and needn't be a level. Weight in a distant band can pull a mark far out, and the centre too.", "Densities of states are of both spins, and are converged to about 5%, except beside narrow peaks and in dips. Those at the Fermi level are averaged over about 0.1 eV, so beside a steep edge they take in its tail.", "The rest of the states lies in shells that aren't named, such as most elements' outer s, or in no orbital, as between the atoms. Most metals' empty p shells aren't projected on, so their neighbours' counts and shares take in part of that weight.", "The empty d shell of Sr is projected on for the shares, and not for the counts.", "The d shell of Sr is wide enough to take in part of the neighbours' states, so its weight at the Fermi level can be too high.", "These states are calculated without spin–orbit coupling, which would split Pt 5d."], "values": {"filled_shells": {"Ti 3d": {"electrons_per_atom": 2.9, "centre_eV": -2.18, "lower_mark_eV": -4.4, "upper_mark_eV": -0.2}, "Pt 5d": {"electrons_per_atom": 9.2, "centre_eV": -3.79, "lower_mark_eV": -4.7, "upper_mark_eV": -2.9}}, "states_at_the_fermi_level_per_eV_per_atom": 0.78, "mean_states_per_eV_per_atom_in_ranges_from_the_fermi_level": {"−1.5 to 0 eV": 0.44, "−0.3 to 0 eV": 0.5, "0 to 0.3 eV": 1.14, "0 to 1.5 eV": 0.96}, "shares_at_the_fermi_level_percent": {"Ti 3d": 47, "Sr 4d": 12, "Pt 5d": 9, "the rest": 31}, "states_at_the_fermi_level_per_eV_per_atom_of_its_element": {"Sr 4d": 0.48, "Ti 3d": 1.85, "Pt 5d": 0.18}}, "structure": {"cell": {"a": 4.295, "c": 11.455}, "sites": [["Sr", "2a", 0, 0, 0], ["Mg", "2c", 0, 0.5, 0.25], ["Ti", "2d", 0, 0.5, 0.75], ["Pt", "4e", 0, 0, 0.381]], "relaxed_in": "r²SCAN", "starting_structure": "a calculated one from the Alexandria database"}, "ground_state": {"method": "r²SCAN", "program": "our DFT code", "energy_above_hull_meV_per_atom": 63, "magnetic_order": "none"}, "notes_on_the_results": {"notes": ["Within 1.5 eV of the Fermi level the density of states, per eV and atom and averaged over about 0.1 eV, is highest (1.51) at +0.40 eV. It stays above half of that from −0.03 to +0.53 eV. Within 1.5 eV of the Fermi level it is lowest (0.33) at −1.15 eV."]}, "run_times": {"this_property": ["Our DFT code, r²SCAN single point with density of states, 2 runs (5 atoms, 9×9×9 k-mesh, 16×16×16 k-mesh for the density of states): 60 to 81 s each on 4 vCPUs.", "Of these, the runs added for the analysis of the shells (methods run: r²SCAN) used 5.4 vCPU-minutes.", "Of these, the runs added for the analysis of the Fermi level (methods run: r²SCAN) used 4.0 vCPU-minutes.", "A calculation may also rest on runs that weren't added for it."]}}